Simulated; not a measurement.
{"what": "One Ar atom of 50 eV hits bare Ru(0001), along the normal, as an ion from a plasma would", "aimed_at": "point 2 of an evenly scattered sequence", "series": "Other records change one of the energy, the projectile, the angle, the aim and the surface.", "method": "Born–Oppenheimer dynamics on r²SCAN forces from plane-wave PAW DFT in VASP, at a cutoff of 400 eV, with the PAW files Ru_sv_GW and Ar_GW, the Γ point, Gaussian smearing of 0.2 eV and no dipole correction. Our script moved the atoms by velocity Verlet, with a varying time step. The slab was relaxed in r²SCAN, to forces of 0.02 eV/Å, and starts at rest, with no thermal or zero-point motion. The Ar arrives as a neutral atom with 50 eV far from the surface, and stands for an ion that has been neutralised on its way in. The atoms at the slab's back are on weak springs, with friction and a mass of at least 16 daltons, so that they take up the shock as a deep solid would. Atoms over 5.3 Å to the side of the first contact have a weaker friction, which takes up what would have spread sideways, unless the projectile has touched them or they're off their sites. Spin-polarised states are tried as atoms come loose, but only for H and for those with two or more unpaired electrons when free, and not always for fast ones, which can be taken out from 1 Å beyond a bond's length. If a trial's state is lower, and the atom or group that gains the moment is loose, that gets the difference back as motion, having been pulled back by too high a state. Otherwise the difference is lost. Whatever comes clear of the slab is taken out of the cell, and its energy is corrected for the rest of its way by calculating it and the slab apart. The run ends 60 fs after the last atom had 1 eV or was on its way out, or at a limit of time or steps. It goes on for up to 510 fs after the hardest collision while a halogen, or a projectile heavier than He, is driven in and most of the energy is potential, since it may then rebound. If a bond has changed, an atom other than H is over 2 Å from its place, or the slab has gained or lost an atom, it's then relaxed with its back held, which is a sudden quench.", "surface": "The slab was cut from the bulk crystal, with 5 atomic layers. The lowest 2 are held at the bulk's places. For this impact it was repeated sideways, to 2.33 times the area. The cell is Ru₁₄₀, over 176 Å², and 8.4 Å thick. Here only 28 atoms count as its back, and the rest are free.", "known_errors": "This is one trajectory, and no yield or mean. The first collision changes smoothly with the aim and the energy, but what leaves and what damage stays can change wholly with a shift of a few tenths of an Å, as a real surface's vibrations would bring. The surface is undamaged, where one under a plasma is soon disordered. The electrons stay in their ground state, so an ion's neutralisation energy and any heating of the electrons are left out. Along the part of its path that lies no more than 1 Å outside the slab, Lindhard and Scharff's formula puts the projectile's loss to them at 3.2 eV (6% of its energy), which is only a rough guide for so slow an atom. The usual cells' sizes and frictions were tested with the learned potential NEP89 and a ZBL repulsion, on 780 impacts of Ar at 25 to 75 eV on 13 surfaces, against cells of about 800 to 1,500 atoms, which for the amorphous ones were wider but no deeper. The projectile's fate was the same in 97%, and the energy that it kept differed by a mean 0.4% of the impact's. Where either cell lost an atom off its top, both lost as many in about 70%. The counts of broken bonds differed by 28% of their mean. In r²SCAN this method passed our check against measured scattering and trapping of noble gases on Pt and W, which doesn't test damage or sputtering. For Xe of 4 to 14 eV on Pt(111), the 89 of 96 trajectories that left at the measured angles lost a mean 47% of their energy, against 53% measured at 800 K (Rettner, Barker and Bethune, Phys. Rev. Lett. 67, 2183 (1991), read off a later replot). Their mean error was 11% of the loss, and 34% of its larger changes, of which 94% had the right sign. That met the mark that we had set beforehand. Of He atoms of 8, 15 and 25 eV on W(100), in a narrower cell of 64 atoms with the c(2×2) reconstruction, 0 of 32, 4 of 32, 9 of 32 weren't reflected, which a thin slab and a short run overstate, against 1%, 6%, 20% measured (van Gorkum and Kornelsen, Radiat. Eff. 52, 25 (1980)). That met the mark that we had set beforehand.", "depths": "Depths count down from the host's top, which is the highest atom of its own elements in the slab at rest, outside any loose molecule, and are negative above that. Bonds are judged by distance.", "first_atoms_near_the_line_of_flight_in_r²SCAN": [{"atom": "Ru", "depth_Å": 0.0, "off_the_line_by_Å": 1.49, "bonded_to": "9 Ru", "its_shortest_bond_Å": 2.57, "Bader_charge_e": -0.06}, {"atom": "Ru", "depth_Å": 0.0, "off_the_line_by_Å": 1.54, "bonded_to": "9 Ru", "its_shortest_bond_Å": 2.57, "Bader_charge_e": -0.06}, {"atom": "Ru", "depth_Å": 0.0, "off_the_line_by_Å": 1.64, "bonded_to": "9 Ru", "its_shortest_bond_Å": 2.57, "Bader_charge_e": -0.06}, {"atom": "Ru", "depth_Å": 2.05, "off_the_line_by_Å": 1.47, "bonded_to": "12 Ru", "its_shortest_bond_Å": 2.57, "Bader_charge_e": 0.07}], "outcome_in_r²SCAN": "The Ar is reflected, and keeps 4.80 eV (9.6% of its energy). Nothing else leaves within 639 fs. No bond is left broken or new.", "the_trajectory_in_r²SCAN": {"fs": 639, "steps": 169, "the_projectile's_greatest_depth_Å": 1.77, "its_closest_approaches_Å": {"Ru": 1.62}, "what_came_clear": [{"what": "Ar", "through": "the top", "clear_after_fs": 272, "kinetic_energy_far_away_eV": 4.8, "degrees_from_the_normal": 4, "turned_by_degrees": 176, "cost_of_the_rest_of_its_way_when_taken_out_eV": 0.02}], "greatest_kinetic_energy_of_one_of_the_slab's_atoms_eV": {"Ru": {"in_the_trajectory": 5.99, "from_a_head-on_collision_of_two_free_atoms": 40.61}}, "where_the_energy_is_at_the_end_eV": {"the_motion_of_all_that_left": 4.8, "the_motion_of_all_that_stayed": 10.81, "potential_energy": 9.66, "taken_up_by_friction": 24.6, "lost_by_the_total's_error": 0.13}, "some_steps": {"columns": ["fs", "the projectile's depth, Å", "its kinetic energy, eV", "its nearest atom, Å", "the slab's kinetic energy, eV", "the potential energy, eV"], "rows": [[0.8, -3.82, 50.03, "Ru 4.10", 0.0, -0.03], [5.0, -3.17, 49.96, "Ru 3.50", 0.0, 0.01], [9.2, -2.52, 49.6, "Ru 2.93", 0.0, 0.37], [13.4, -1.87, 48.14, "Ru 2.39", 0.01, 1.82], [17.8, -1.22, 42.41, "Ru 1.94", 0.08, 7.45], [22.7, -0.59, 27.41, "Ru 1.65", 1.37, 21.23], [29.0, 0.04, 16.2, "Ru 1.67", 10.08, 23.68], [86.0, 1.57, 0.64, "Ru 2.50", 17.35, 31.77], [155.6, -0.41, 2.58, "Ru 2.79", 13.68, 29.21], [220.6, -3.03, 4.5, "Ru 2.67", 14.26, 21.95], [261.3, -4.97, 4.83, "Ru 4.06", 15.4, 18.5], [303.7, null, null, null, 14.01, 18.22], [639.2, null, null, null, 10.8, 9.66]]}}, "the_hardest_collision": {"about": "The step with the greatest force on the projectile, before anything had left. Its potential energy counts from the slab at rest and the projectile far away, and is a single point in each method on r²SCAN's structures. ", "fs": 22.7, "depth_Å": -0.59, "nearest_atom": "Ru", "distance_Å": 1.65, "r²SCAN_force_eV_per_Å": 28.4, "the_projectile's_kinetic_energy_eV": 27.41, "potential_energy_eV": {"r²SCAN": 21.23, "r²SCAN+rVV10": 20.99, "PBEsol": 20.11, "RPBE": 22.39}, "the_methods'_spread": "2.28 eV, which is 5% of the impact's energy"}, "starting_structure": {"about": "36 atoms at and beneath the first contact, relaxed in r²SCAN. All places are in Cartesian Å, with x and y from the aim, and z from the host's top. The line of flight crosses x = y = 0 at z = 2.00.", "cell": [[9.343, -10.788, 0.0], [14.014, 2.697, 0.0], [0.0, 0.0, 22.4]], "atoms": ["Ru 0.80 1.26 0.00", "Ru -1.54 -0.09 0.00", "Ru 0.80 -1.44 0.00", "Ru -1.54 2.61 0.00", "Ru 3.13 -0.09 0.00", "Ru -1.54 -2.79 0.00", "Ru 0.80 3.96 0.00", "Ru -3.87 1.26 0.00", "Ru 3.13 2.61 0.00", "Ru -3.87 -1.44 0.00", "Ru 3.13 -2.79 0.00", "Ru 0.80 -4.13 0.00", "Ru -1.54 5.31 0.00", "Ru -3.87 3.96 0.00", "Ru 5.47 1.26 0.00", "Ru 5.47 -1.44 0.00", "Ru -3.87 -4.13 0.00", "Ru -1.54 -5.48 0.00", "Ru -0.76 1.26 -2.05", "Ru 1.58 -0.09 -2.05", "Ru -0.76 -1.44 -2.05", "Ru 1.58 2.61 -2.05", "Ru -3.09 -0.09 -2.05", "Ru 1.58 -2.79 -2.05", "Ru -0.76 3.96 -2.05", "Ru -3.09 2.61 -2.05", "Ru 3.91 1.26 -2.05", "Ru -3.09 -2.79 -2.05", "Ru 3.91 -1.44 -2.05", "Ru -0.76 -4.13 -2.05", "Ru 0.80 1.26 -4.20", "Ru -1.54 -0.09 -4.20", "Ru 0.80 -1.44 -4.20", "Ru -1.54 2.61 -4.20", "Ru 3.13 -0.09 -4.20", "Ru -1.54 -2.79 -4.20"]}, "run_times": ["a relaxation in VASP, with no result: 5,925 s on 32 vCPUs (AMD EPYC).", "r²SCAN relaxation in VASP (140 atoms): 9,055 s on 32 vCPUs (Intel Xeon).", "single points of a free atom or molecule in VASP, in several spin states (r²SCAN) (1 atoms): 32 s on 16 vCPUs (AMD EPYC).", "a leg of a r²SCAN trajectory in VASP, 7 runs (141 atoms): 5,694 to 12,673 s each on 32 vCPUs (AMD EPYC, Intel Xeon).", "single points in VASP (r²SCAN, r²SCAN+rVV10, PBEsol, RPBE), 2 runs (140 to 141 atoms): 2,171 to 3,000 s each on 32 vCPUs (AMD EPYC).", "single points of a free atom or molecule in VASP, in several spin states (r²SCAN, r²SCAN+rVV10, PBEsol, RPBE) (1 atoms): 54 s on 16 vCPUs (AMD EPYC).", "r²SCAN relaxation in VASP, after an impact (140 atoms): 4,551 s on 32 vCPUs (Intel Xeon).", "r²SCAN single point in VASP, with Bader's charges by critic2 (140 atoms): 2,023 s on 32 vCPUs (AMD EPYC)."]}